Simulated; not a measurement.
{"formula": "Sr5Pa5O18", "space_group": "P-1", "property": "electric field gradients and quadrupole couplings", "method": {"name": "r²SCAN", "program": "dft", "known_error": "In our tests on 74 crystals, none a known magnet or with a U, 83 quadrupole couplings lay typically 10% from the measured ones, but small ones can be far off, and in four salts with nearly degenerate d orbitals Fe's Mössbauer splittings were mostly 1.6 to 3 times too large."}, "notes": ["The gradients are for atoms at rest. Vzz is the tensor's principal value of largest size. A coupling is the size of eQVzz/h, for the isotope's tabulated quadrupole moment Q (Stone, IAEA, INDC(NDS)-0833, 2021). A site's number counts its element's sites in the structure's order.", "Spin–orbit coupling is left out, which can move the gradients at and beside Pa. In our tests it moved some heavy elements' by next to nothing, and Bi's in Bi₂Se₃ by over half.", "The gradients are those of the magnetic state, whose order, uneven filling of the orbitals or slight distortion can give a site a gradient or an asymmetry that the structure's symmetry forbids. Where it makes a site's atoms differ, the largest is given. An NQR line leaves out the hyperfine field of that order, which would split it.", "The remaining notes are on the crystal's structure and ground state.", "Few compounds of Pa have been made, so a missing competing phase is likelier than usual.", "Without a U, r²SCAN can turn an insulating oxide or halide with moments into a metal.", "r²SCAN can give a metal moments that are too large, or that the real one lacks, and can choose the wrong order."], "caution": "Some of these results are doubtful; see the notes after them.", "values": {"sites": {"Sr1": {"Vzz_1e21_V_per_m2": -7.79, "asymmetry": 0.71, "isotope": "87Sr", "quadrupole_coupling_size_MHz": 57.5, "highest_NQR_line_MHz": 9.17}, "Sr2": {"Vzz_1e21_V_per_m2": 3.99, "asymmetry": 0.88, "isotope": "87Sr", "quadrupole_coupling_size_MHz": 29.4, "highest_NQR_line_MHz": 4.58}, "Sr3": {"Vzz_1e21_V_per_m2": 4.22, "asymmetry": 0.12, "isotope": "87Sr", "quadrupole_coupling_size_MHz": 31.1, "highest_NQR_line_MHz": 5.18}, "Pa1": {"Vzz_1e21_V_per_m2": null}, "Pa2": {"Vzz_1e21_V_per_m2": null}, "Pa3": {"Vzz_1e21_V_per_m2": null}, "O1": {"Vzz_1e21_V_per_m2": 1.61, "asymmetry": 0.64, "Vzz_axis": "at 83° to its shortest bond (to Pa)", "isotope": "17O", "quadrupole_coupling_size_MHz": 0.997, "highest_NQR_line_MHz": 0.28}, "O2": {"Vzz_1e21_V_per_m2": 5.26, "asymmetry": 0.19, "Vzz_axis": "towards a neighbouring Pa", "isotope": "17O", "quadrupole_coupling_size_MHz": 3.26, "highest_NQR_line_MHz": 0.97}, "O3": {"Vzz_1e21_V_per_m2": 0.32, "asymmetry": 0.96, "Vzz_axis": "at 51° to its shortest bond (to Pa)", "isotope": "17O", "quadrupole_coupling_size_MHz": 0.197, "highest_NQR_line_MHz": 0.052}, "O4": {"Vzz_1e21_V_per_m2": -1.01, "asymmetry": 0.61, "Vzz_axis": "at 80° to its shortest bond (to Pa)", "isotope": "17O", "quadrupole_coupling_size_MHz": 0.624, "highest_NQR_line_MHz": 0.176}, "O5": {"Vzz_1e21_V_per_m2": -0.98, "asymmetry": 0.53, "Vzz_axis": "at 77° to its shortest bond (to Pa)", "isotope": "17O", "quadrupole_coupling_size_MHz": 0.609, "highest_NQR_line_MHz": 0.174}, "O6": {"Vzz_1e21_V_per_m2": -0.73, "asymmetry": 0.45, "Vzz_axis": "at 49° to its shortest bond (to Pa)", "isotope": "17O", "quadrupole_coupling_size_MHz": 0.452, "highest_NQR_line_MHz": 0.131}, "O7": {"Vzz_1e21_V_per_m2": 1.6, "asymmetry": 0.28, "Vzz_axis": "at 75° to its shortest bond (to Pa)", "isotope": "17O", "quadrupole_coupling_size_MHz": 0.992, "highest_NQR_line_MHz": 0.293}, "O8": {"Vzz_1e21_V_per_m2": 1.17, "asymmetry": 0.39, "Vzz_axis": "at 86° to its shortest bond (to Pa)", "isotope": "17O", "quadrupole_coupling_size_MHz": 0.723, "highest_NQR_line_MHz": 0.211}, "O9": {"Vzz_1e21_V_per_m2": 1.97, "asymmetry": 0.5, "Vzz_axis": "at 81° to its shortest bond (to Pa)", "isotope": "17O", "quadrupole_coupling_size_MHz": 1.22, "highest_NQR_line_MHz": 0.35}}}, "structure": {"cell": {"a": 6.976, "b": 7.829, "c": 8.794, "alpha": 101.06, "beta": 97.88, "gamma": 107.23}, "sites": [["Sr", "1a", 0, 0, 0], ["Sr", "2i", 0.2024, 0.3982, 0.4183], ["Sr", "2i", 0.4072, 0.806, 0.8046], ["Pa", "1c", 0, 0.5, 0], ["Pa", "2i", 0.2104, 0.9243, 0.4157], ["Pa", "2i", 0.3706, 0.3008, 0.8061], ["O", "2i", 0.0021, 0.2643, 0.8225], ["O", "2i", 0.0222, 0.6733, 0.8504], ["O", "2i", 0.1395, 0.1513, 0.577], ["O", "2i", 0.1758, 0.7146, 0.5304], ["O", "2i", 0.2469, 0.1089, 0.2778], ["O", "2i", 0.3347, 0.1001, 0.9295], ["O", "2i", 0.3349, 0.5567, 0.008], ["O", "2i", 0.4544, 0.4983, 0.6847], ["O", "2i", 0.5025, 0.8939, 0.3505]], "relaxed_in": "r²SCAN", "starting_structure": "a guess, made by putting other elements into another crystal's structure, and relaxing or resizing it with learned potentials"}, "ground_state": {"method": "r²SCAN", "program": "dft", "energy_above_hull_meV_per_atom": 9, "magnetic_order": "ferromagnetic", "kind_of_order_is_decided_in_this_method": false}, "notes_on_the_results": {"notes": ["In 10²¹ V/m², Vzz comes out as −82.0 (asymmetry 0.59) at Pa1, +19.5 (asymmetry 0.96) at Pa2 and +38.5 (asymmetry 0.53) at Pa3. That isn't given as a value, since the f shell may be partly filled, and this calculation can't be relied on for which of its orbitals are filled.", "By Löwdin's projections, O1's p orbital along the axis of Vzz holds 1.59 electrons, and the two across it 1.61 each on average; O2's p orbital along the axis of Vzz holds 1.46 electrons, and the two across it 1.65 each on average; O9's p orbital along the axis of Vzz holds 1.59 electrons, and the two across it 1.62 each on average. These counts move charge from anions to cations, so they compare only between sites with like neighbours, and to about 0.03 electron. In our tests an imbalance of under 0.2 electron followed the gradient poorly.", "At Sr1, Sr2 and Sr3, a coarser mesh of k-points may change the gradient by up to a quarter, or by 0.04 × 10²¹ V/m² where it is small.", "Where the asymmetry is near 1, Vzz's sign and axis say little.", "The remaining notes are on the crystal's structure and ground state.", "The magnetic order is undecided, since the lowest states are too close to rank with confidence.", "The ground state's Fermi level lies about 0.2 eV below a gap of about 3.4 eV, with 1 hole between them for every 28 atoms. A functional without exact exchange, or a high symmetry, can spread out a carrier that the real crystal traps.", "Spin–orbit coupling takes the ground state's largest spin moment from 0.18 to 0.12 μB."]}, "run_times": {"this_property": ["r²SCAN single point with electric field gradients, 2 runs (28 atoms, spin-polarised): 4.6 min (120 k-points) and 7.3 min (240 k-points) on 16 vCPUs (Intel Xeon).", "r²SCAN single point (28 atoms, 252 k-points, spin-polarised): 13 min on 16 vCPUs (Intel Xeon).", "Together these used 6.5 vCPU-hours."]}}